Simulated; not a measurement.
{"formula": "Cs5Nb2S4Cl9", "space_group": "Immm", "property": "point defect", "of": {"defect": "Se on Cl's site", "site": ["Cl", "8l", 0, 0.254, 0.1295]}, "method": {"name": "DD-RSH-CAM supercell at one k-point, with the atoms held where r²SCAN+rVV10 left them after a search in PBEsol, and corrected for its size", "program": "VASP 6.6.1, with our DFT code for the band gap and the permittivities, and pydefect 0.10.1 for the correction", "known_error": "Four deep acceptors' levels were 0.4 to 1.2 eV deeper than measured."}, "notes": ["VASP then ran DD-RSH-CAM on three of the defect's structures and on the perfect cell, with the atoms held. Those are the states that were stable in r²SCAN or might become so, and the hybrid hasn't tested any other charge. The valence-band top is the perfect cell's highest level, moved by r²SCAN's step from its k-point to the true top, and the gap of 4.2 eV is DD-RSH-CAM's by our DFT code. DD-RSH-CAM's share of exact exchange falls from 100% at short range to 31% at long range, which is the inverse of the crystal's electronic permittivity, and is half way between at 0.4 Å. Where a band edge is made of d levels whose shell isn't full, DD-RSH-CAM's gap can be far too wide: by 1 to 3 eV in the monoxides from MnO to NiO (Liu et al., 2020, J. Phys.: Condens. Matter 32, 015502). In our tests it is 0.7 eV too wide in TiO₂, whose shell is empty, and in LiCoO₂, whose cobalt has no moment, it is 6.5 eV where HSE06 gives 4.2.", "Only the nearest neighbours are listed, so longer bonds may be left out.", "The remaining notes are on the crystal's structure and ground state.", "The gap in r²SCAN+rVV10 is typically 20 to 30% too narrow, by our tests."], "structure": {"cell": {"a": 7.167, "b": 10.336, "c": 16.25}, "sites": [["Cs", "2a", 0, 0, 0], ["Cs", "8l", 0, 0.2798, 0.3369], ["Nb", "4j", 0.5, 0, 0.4106], ["S", "8n", 0.2475, 0.4029, 0], ["Cl", "2b", 0, 0.5, 0.5], ["Cl", "8l", 0, 0.254, 0.1295], ["Cl", "8m", 0.2596, 0, 0.2962]], "relaxed_in": "r²SCAN+rVV10", "starting_structure": "a calculated one from the Materials Project"}, "values": {"host_band_gap_eV": 4.16, "stable_charges": [0, -1], "further_charges_may_be_stable": true, "transition_levels": [{"charges": "0/-1", "above_valence_band_eV": 2.08, "below_conduction_band_eV": 2.07}]}, "ground_state": {"method": "r²SCAN+rVV10", "program": "our DFT code", "energy_above_hull_meV_per_atom": 0, "magnetic_order": "none"}, "notes_on_the_results": {"notes": ["Charges from +1 to −1 were calculated, in a supercell of 60 atoms whose images lie 10.3 Å apart. There, at one mean-value k-point, away from Γ, VASP relaxed ten defect structures with PBEsol, and then, with r²SCAN+rVV10, the best at each charge that the defect held. A relaxation stops, often at its first step in the second functional, once it is predicted to gain under 4 meV more in the first or 8 meV in the second, and that gain is counted. One that runs out of steps may have up to 50 meV left. The size correction (after Kumagai and Oba) uses a static permittivity of 5.6 to 6.2 by axis. Of three sites it is on the one that is lowest at a charge of −1, by 0.28 and 0.81 eV in PBEsol. Its other charges were started only there, and on another site its levels may differ.", "As the Fermi level rises through the gap, the defect's charge goes from 0 to −1. (0/−1) lies 2.08 eV above the valence-band top and 2.07 eV below the conduction-band bottom. No positive state was found to be stable in the gap (but no starting structure put a second hole into the first one's distortion).", "Counting from the valence-band top, the study from r²SCAN+rVV10's energies, in HSE06's gap of 2.7 eV, has (0/−1) at 1.51 eV. That puts (0/−1) 1.18 eV below HSE06's conduction-band bottom. That study's energy at a charge of 0 isn't plain r²SCAN's, whose self-interaction tends to spread a carrier. The trapped hole's energy is taken from its orbital, as calculated in the same structure without that carrier.", "At a charge of −1, it has 1 Nb at 2.76 Å and 2 S at 2.88 Å, where Cl had 1 Nb at 2.62 Å and 2 S at 3.15 Å, and lies 0.3 Å off the site. At a charge of 0, with one unpaired electron and 95% of the atoms' spin on one Se and six Nb, it has 1 Nb at 2.68 Å, 2 S at 3.16 to 3.19 Å and 1 Cl at 3.26 Å, where Cl had 1 Nb at 2.62 Å, 2 S at 3.15 Å and 1 Cl at 3.30 Å.", "With self-interaction taken out, the study in r²SCAN traps a hole 1.51 eV from the valence-band top, at a charge of 0. Methods can differ by half an eV or more on such a carrier, even on one structure."]}, "run_times": {"this_property": ["Our DFT code, r²SCAN DFPT permittivity and Born charges with their ground state (20 atoms, 24 k-points, further k-points of its own for the field's response): 22 s on 16 vCPUs (AMD EPYC).", "Our DFT code, RPA@r²SCAN dielectric matrix at one q-point with its ground state (20 atoms, 3 k-points, 2,511 empty bands, 100 eV screening cutoff): 5.3 min on 16 vCPUs (Intel Xeon).", "Our DFT code, DD-RSH-CAM single point (20 atoms, 32 k-points): 4.0 min on 32 vCPUs (Intel Xeon).", "Our DFT code, r²SCAN single point, 2 runs (20 atoms): 14 s (24 k-points) and 35 s (72 k-points) on 4 vCPUs (AMD EPYC).", "Our DFT code, r²SCAN single point with band energies, 2 runs (20 atoms, 24 k-points): 12 s (bands at 24 k-points) and 25 s (bands at 35 k-points) on 16 vCPUs (AMD EPYC).", "Our DFT code, HSE06 single point (20 atoms, 32 k-points): 1.7 min on 32 vCPUs (Intel Xeon).", "Our DFT code, r²SCAN single point with band energies (20 atoms, 45 k-points, bands at 4 k-points): 16 s on 4 vCPUs (AMD EPYC).", "Our DFT code, r²SCAN DFPT Γ-point phonons, permittivity and Born charges with their ground state (20 atoms, 24 k-points, further k-points of its own for the field's response): 68 s on 16 vCPUs (AMD EPYC).", "pydefect, finite-size charge corrections, 34 runs: 2 to 5 s each on 4 vCPUs, summing to 1.7 min.", "Its runs, timed or not, include those on the perfect crystal, and the semilocal search for the defect's structures."]}}